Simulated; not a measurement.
{"material": "amorphous Ag₁₄Te₈₆", "family": "selector and phase-change alloys", "design": {"base": "Te", "second": "Ag", "second_percent": 14, "third": null, "third_percent": 0, "fourth": null, "fourth_percent": 0}, "nominal_atomic_percent": {"Ag": 14.0, "Te": 86.0}, "method": "One cell of this glass, which learned potentials quenched from the melt and DFT then relaxed. One cell's values scatter about the glass's. The melts were cooled under a load, which was chosen to bring six trial glasses near their measured densities. So fast a quench leaves more disorder than a real glass has, and the composition may really crystallise or unmix. VASP then calculated the cells in r²SCAN+rVV10 at one k-point, without spin. A cell counts as relaxed if no force is over 0.15 eV/Å. A learned potential proposes how the ions follow a strain or a field, and directions in which it slides are pinned. That can leave one cell's modulus a fifth too high. The moduli are Voigt's averages, an upper bound. Neighbours are counted within 0.4 Å of the sum of their covalent radii but not across four-membered rings, and their means are over the atoms. The mean bond length averages each kind of bond's median. The formation energy is from the elements' crystals and molecules, whose runs had their own cutoff and k-meshes, with no correction. The electrons' responses are plain r²SCAN's. The spectrum is of independent electrons on a finer mesh, with the empty bands raised by HSE06's shift. Tauc's line is fitted where α is 100,000 to 400,000 per cm. The index is at 1550 nm, from that spectrum alone. The index leaves out the defects' absorption, below the Tauc gap or under 0.25 eV in r²SCAN. A nearly gapless cell's index can be a fifth from the others'.", "check_against_measurements": {"summary": "Against measurements on chalcogenide films and glasses, this method's mean error, and its root-mean-square error in a change, were: density 3% low and 4% (32 cases, and 1 with no value); Young's modulus 14% low and 20% (32 cases); index 7% high and 11% (18 cases); dielectric constant κ 4% high and 24% (8 cases, and 2 with no value); Tauc gap 22% low and 29% (27 cases). Over amorphous materials of all sorts, they were 1% high and 2% for 50 bond lengths, and 1% high and 13% for 53 coordination numbers. Between like materials the Tauc gap did no better than predicting no change. There were too few cases to judge dielectric constant κ. No formation energy or thermal conductivity was compared.", "properties": {"density": {"bar": "met", "least_change_taken_as_resolved": "10%"}, "Young's modulus": {"bar": "missed, with an error in a change of 20%, against a bar of 13% and 44% for predicting no change", "least_change_taken_as_resolved": "22%"}, "refractive index": {"bar": "missed, with an error in a change of 11%, against a bar of 3.5% and 22% for predicting no change", "least_change_taken_as_resolved": "13%"}, "mean bond length": {"bar": "missed, with an error in a change of 2.7% among films, against a bar of 2% and 22% for predicting no change", "least_change_taken_as_resolved": "4%"}, "mean coordination number": {"bar": "missed, with an error in a change of 13% (15% among films), against a bar of 10% and 69% for predicting no change", "least_change_taken_as_resolved": "17%"}}, "failed": {"Tauc gap, between like materials": "an error in a change of 29%, against a bar of 9% and 24% for predicting no change"}}, "atoms_in_the_cell": {"Ag": 14, "Te": 86}, "density_g_per_cm3": 6.319, "youngs_modulus_gpa": 25.59, "mean_coordination": 3.2, "mean_bond_length_angstrom": 2.889, "formation_energy_ev_per_atom": 0.092, "bulk_modulus_gpa": 22.554, "shear_modulus_gpa": 9.761, "failures": [], "structure_from_the_learned_potential": {"cubic_cell_side_angstrom": 14.705, "positions_angstrom": {"Ag": [[12.976, 1.112, 12.94], [13.268, 11.743, 13.485], [8.952, 3.577, 11.791], [1.528, 4.753, 5.006], [13.219, 9.672, 6.59], [10.304, 10.503, 7.514], [11.503, 0.159, 6.898], [3.105, 5.284, 1.196], [13.997, 8.745, 0.199], [3.406, 8.798, 10.307], [10.744, 1.313, 11.109], [10.189, 4.548, 5.069], [13.28, 1.334, 2.354], [3.359, 10.804, 5.24]], "Te": [[8.458, 3.638, 9.033], [12.747, 2.809, 9.725], [0.586, 3.316, 11.211], [3.482, 7.783, 14.245], [5.21, 13.612, 7.016], [5.918, 8.034, 9.354], [10.86, 11.355, 12.107], [11.978, 8.753, 8.958], [3.146, 12.974, 3.547], [0.546, 12.935, 0.552], [14.05, 7.263, 2.533], [13.984, 13.821, 11.233], [5.967, 5.512, 0.644], [1.782, 8.884, 3.644], [6.074, 7.784, 2.479], [7.495, 2.072, 5.253], [2.94, 2.377, 1.949], [11.586, 6.144, 8.054], [10.828, 2.552, 3.15], [5.696, 9.369, 5.334], [0.321, 0.343, 4.418], [9.873, 0.963, 0.397], [4.94, 11.831, 1.596], [0.91, 10.586, 12.159], [11.571, 10.029, 0.344], [12.801, 5.939, 5.451], [11.807, 11.322, 2.815], [11.9, 8.493, 4.241], [1.697, 14.099, 12.658], [7.926, 11.745, 10.425], [5.722, 1.37, 1.617], [1.378, 4.189, 7.74], [5.023, 13.998, 14.6], [12.44, 14.246, 0.526], [0.352, 11.227, 9.082], [4.316, 3.346, 12.814], [7.906, 11.183, 4.019], [9.279, 8.677, 5.587], [3.996, 4.571, 8.61], [9.099, 14.34, 12.725], [9.631, 14.249, 9.03], [11.573, 12.264, 9.558], [11.972, 5.584, 1.27], [6.872, 9.672, 11.953], [10.656, 2.89, 7.438], [0.399, 4.866, 0.292], [1.775, 10.004, 0.181], [14.41, 7.983, 12.196], [8.566, 12.577, 6.366], [3.3, 6.503, 3.74], [9.988, 0.239, 4.475], [3.198, 2.345, 4.805], [8.433, 8.888, 1.266], [3.877, 12.427, 9.93], [5.477, 5.484, 11.276], [7.089, 1.721, 12.748], [5.73, 14.563, 10.838], [12.669, 5.335, 12.003], [9.601, 6.188, 2.705], [8.68, 13.173, 2.116], [13.695, 2.19, 6.018], [8.884, 6.308, 6.981], [0.73, 7.928, 6.476], [0.241, 3.484, 2.714], [4.959, 6.872, 6.928], [2.283, 6.833, 11.884], [2.431, 9.8, 7.869], [14.58, 11.565, 3.074], [10.921, 7.308, 12.934], [6.988, 10.415, 7.962], [6.87, 1.291, 7.957], [9.393, 7.479, 10.6], [3.608, 1.752, 10.558], [0.149, 6.431, 8.905], [11.164, 3.164, 13.444], [5.384, 4.009, 4.84], [5.524, 14.515, 4.315], [14.084, 0.589, 8.502], [4.291, 10.833, 12.156], [7.917, 6.057, 12.66], [7.71, 11.366, 0.094], [0.859, 2.172, 13.72], [8.102, 3.998, 1.721], [12.439, 12.296, 6.034], [2.838, 0.176, 7.743], [0.423, 13.045, 6.635]]}}, "structure_relaxed_by_dft": {"cubic_cell_side_angstrom": 14.858, "positions_angstrom": {"Ag": [[13.131, 1.068, 13.252], [13.44, 11.696, 13.565], [9.127, 3.488, 11.875], [1.751, 4.727, 5.035], [13.291, 9.837, 6.711], [10.561, 10.612, 7.605], [11.7, 0.133, 6.933], [3.176, 5.436, 1.349], [14.263, 9.057, 0.195], [3.406, 8.69, 10.427], [11.002, 1.304, 11.324], [10.344, 4.602, 5.105], [13.496, 1.415, 2.345], [2.91, 11.148, 5.562]], "Te": [[8.742, 3.691, 9.094], [12.925, 2.919, 9.743], [0.392, 3.53, 11.48], [3.508, 7.823, 14.321], [5.343, 13.92, 7.059], [5.933, 8.0, 9.365], [11.282, 11.106, 11.839], [12.042, 8.8, 9.211], [3.244, 13.071, 3.598], [0.488, 13.01, 0.48], [14.2, 7.55, 2.527], [14.122, 14.129, 11.394], [5.984, 5.554, 0.704], [1.695, 9.003, 3.711], [6.108, 7.931, 2.144], [7.524, 2.211, 5.395], [2.962, 2.439, 2.011], [11.821, 6.19, 8.134], [10.835, 2.613, 3.17], [5.321, 9.599, 5.623], [0.422, 0.286, 4.463], [9.945, 0.928, 0.375], [5.111, 11.866, 1.64], [0.941, 10.67, 12.148], [11.721, 10.154, 0.4], [12.967, 5.955, 5.564], [11.944, 11.352, 2.911], [12.061, 8.618, 4.283], [1.629, 14.447, 12.812], [8.002, 12.439, 10.589], [5.478, 1.456, 1.278], [1.396, 4.112, 7.717], [4.865, 13.979, 14.738], [12.496, 14.433, 0.679], [0.176, 11.209, 9.173], [4.801, 3.186, 12.759], [8.417, 11.209, 3.949], [9.345, 8.822, 5.837], [3.98, 4.475, 8.743], [9.409, 14.121, 12.934], [9.91, 14.591, 9.208], [11.725, 12.441, 9.464], [11.991, 5.862, 1.209], [7.04, 10.096, 11.941], [10.848, 2.841, 7.39], [0.474, 4.957, 0.638], [1.937, 10.232, 0.038], [14.498, 8.04, 12.368], [8.927, 12.57, 6.304], [3.326, 6.684, 3.908], [10.028, 0.268, 4.528], [3.221, 2.19, 4.861], [8.492, 8.979, 1.061], [3.701, 12.506, 9.856], [5.595, 5.458, 11.207], [7.409, 1.401, 12.597], [5.753, 14.441, 10.816], [12.901, 5.403, 12.381], [9.698, 6.306, 2.794], [8.766, 13.45, 2.154], [13.81, 2.115, 6.016], [9.056, 6.298, 7.035], [0.53, 7.946, 6.569], [14.721, 3.727, 3.088], [4.553, 6.958, 7.106], [2.166, 6.812, 12.063], [2.258, 9.774, 8.031], [14.706, 11.701, 3.028], [10.937, 7.276, 13.451], [6.533, 10.436, 7.863], [7.046, 1.452, 8.054], [9.566, 7.694, 10.92], [3.647, 1.781, 10.551], [0.097, 6.326, 8.939], [11.271, 3.107, 13.613], [5.355, 4.005, 4.978], [5.642, 14.574, 4.406], [14.268, 0.635, 8.691], [4.289, 10.843, 12.031], [8.009, 5.985, 12.662], [7.79, 11.576, 0.069], [0.882, 2.316, 14.0], [8.287, 4.001, 1.969], [12.784, 12.526, 6.045], [2.938, 0.426, 7.816], [0.568, 13.234, 6.708]]}}, "run_times": ["melt and quench on the learned potential PET-MAD-S 1.6 (with VASP's single points, to correct its pressure), 6 runs (100 atoms): 5,332 to 8,372 s each on 4 vCPUs (AMD EPYC).", "r²SCAN+rVV10 relaxation in VASP, 6 runs (100 atoms): 1,496 to 5,544 s each on 16 vCPUs (AMD EPYC, Intel Xeon).", "a step, with no result, 4 runs: 108 to 197 s each on 16 vCPUs (AMD EPYC).", "r²SCAN+rVV10 elastic constants in VASP, 5 runs (100 atoms): 1,435 to 2,480 s each on 16 vCPUs (AMD EPYC).", "HSE06 levels in VASP, 4 runs (100 atoms): 291 to 628 s each on 16 vCPUs (AMD EPYC, Intel Xeon).", "r²SCAN optical spectrum in VASP, 4 runs (100 atoms): 926 to 1,501 s each on 16 vCPUs (AMD EPYC).", "r²SCAN+rVV10 elastic constants in VASP, with no result: 270 s on 16 vCPUs (AMD EPYC)."]}